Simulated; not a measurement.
{"formula": "ScZrAu4", "space_group": "P4/mmm", "property": "Mössbauer parameters", "of": {"nucleus": "197Au"}, "method": {"name": "r²SCAN", "program": "dft", "known_error": "Those of linear gold(I) were 11 to 38% too small, and those of square-planar gold(III) up to 1.9 mm/s off, most of all where the measured one is near zero."}, "notes": ["Spin–orbit coupling is left out, which can move the gradients at and beside Au. In our tests it moved some heavy elements' by next to nothing, and Bi's in Bi₂Se₃ by over half.", "The line was fitted to shifts from −1.47 to +2.45 mm/s, so one outside that range may be further off."], "structure": {"cell": {"a": 3.565, "c": 8.744}, "sites": [["Sc", "1a", 0, 0, 0], ["Zr", "1d", 0.5, 0.5, 0.5], ["Au", "2g", 0, 0, 0.3331], ["Au", "2h", 0.5, 0.5, 0.1639]], "relaxed_in": "r²SCAN", "starting_structure": "a calculated one from the Open Quantum Materials Database"}, "values": {"sites": {"Au1": {"isomer_shift_mm_per_s": null, "quadrupole_splitting_mm_per_s": -0.53, "Vzz_1e21_V_per_m2": -4.95, "asymmetry": 0, "Vzz_axis": "along c (along its bonds to Au and Sc)"}, "Au2": {"isomer_shift_mm_per_s": null, "quadrupole_splitting_mm_per_s": -1.93, "Vzz_1e21_V_per_m2": -18.2, "asymmetry": 0, "Vzz_axis": "along c (along its bonds to Au and Zr)"}}}, "ground_state": {"method": "r²SCAN", "program": "dft", "energy_above_hull_meV_per_atom": 0, "magnetic_order": "none"}, "notes_on_the_results": {"notes": ["The parameters are for atoms at rest. Velocities are for the γ ray of 77.3 keV. The splitting has the sign of eQVzz, for the ground level's tabulated quadrupole moment Q of +547 mb (Stone, IAEA, INDC(NDS)-0833, 2021). A site's number counts its element's sites in the structure's order.", "At Au1 the isomer shift comes out as +4.16 mm/s.", "At Au2 the isomer shift comes out as +3.89 mm/s.", "By Löwdin's projections in the DFT code, Au1's d orbitals hold 9.58 electrons, and dxy + dx²−y² − (dxz + dyz)/2 − dz² is +0.02, with z along the axis of Vzz; Au2's d orbitals hold 9.63 electrons, and dxy + dx²−y² − (dxz + dyz)/2 − dz² is +0.04, with z along the axis of Vzz. These counts move charge from anions to cations, so they compare only between sites with like neighbours, and to about 0.03 electron. A positive imbalance makes Vzz more positive, but uneven p orbitals, which aren't counted, often outweigh it.", "The isomer shift is against a source in Pt, from the density at the nucleus by a straight line that is fitted to the measured shifts of 12 sites. It misses those by nearly a fifth of their range, so the shift isn't given as a value."]}, "run_times": {"this_property": ["r²SCAN single point with electric field gradients (6 atoms, 3,468 k-points): 44 s on 4 vCPUs (Intel Xeon).", "r²SCAN single point with electric field gradients on a coarser k-mesh as a check (6 atoms, 1,620 k-points): 18 s on 4 vCPUs (Intel Xeon).", "r²SCAN single point (6 atoms, 768 k-points): 13 s on 4 vCPUs (AMD EPYC).", "Together these used 5.0 vCPU-minutes."]}}